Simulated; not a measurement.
{"formula": "SrAg2SnBr6", "space_group": "R-3", "property": "refractive index and optical absorption", "method": {"name": "r²SCAN+rVV10 by independent particles, moved to HSE06's gap, without excitons, local fields, phonons or spin–orbit coupling", "program": "dft", "known_error": "In our tests on 54 crystals with direct gaps over 1.2 eV, it missed the refractive index measured below the gap by 3% on average, while Abbe numbers were about a quarter too high, and absorption near the edge was often only half the measured."}, "notes": ["The onsets share the error of HSE06's gap. In our tests on 80 compounds of Cu or Ag, HSE06 missed the measured gap by 0.35 eV on average, and was usually too narrow.", "Coordinates of k are in the reciprocal axes of the conventional cell.", "The remaining notes are on the crystal's structure and ground state.", "r²SCAN+rVV10 puts Cu's and Ag's filled d levels too high, so such a compound's gap is typically 1 to 2 eV too narrow, and can close."], "caution": "Some of these results are doubtful; see the notes after them.", "structure": {"cell": {"a": 7.22, "c": 20.756}, "sites": [["Ag", "6c", 0, 0, 0.3313], ["Sr", "3a", 0, 0, 0], ["Sn", "3b", 0, 0, 0.5], ["Br", "18f", 0.0038, 0.352, 0.9191]], "relaxed_in": "r²SCAN+rVV10", "starting_structure": "a calculated one from the Alexandria database"}, "values": {"refractive_index_at_long_wavelengths": 2.08, "electronic_permittivity": 4.35, "refractive_index_at_589_nm": 2.18, "refractive_index_at_589_nm_by_polarisation": {"across c": 2.17, "along c": 2.21}, "birefringence_at_long_wavelengths": 0.037, "birefringence_at_589_nm": 0.043, "abbe_number": 14, "onset_of_direct_absorption_at_1_per_μm_eV": 3.74, "onset_above_band_gap_eV": 0.11, "onset_of_direct_absorption_at_10_per_μm_eV": 3.84, "direct_absorption_at_589_nm_per_μm": 0, "efficiency_of_an_ideal_solar_cell_0.5_μm_thick_by_direct_absorption_percent": 0.4}, "ground_state": {"method": "r²SCAN+rVV10", "program": "dft", "energy_above_hull_meV_per_atom": 53, "magnetic_order": "none"}, "notes_on_the_results": {"notes": ["Every transition is moved up by 0.61 eV, which makes the least direct gap 3.74 eV, as in HSE06. The band gap in HSE06 is 3.62 eV, and without phonons nothing is absorbed between the two.", "The transition across r²SCAN+rVV10's least direct gap, at the zone-boundary point k = (0.5, 0, 0.5), is weak: its Kane energy 2|p|²/m is 0.94 eV, as a mean over polarisations (1.3 across c and 0.17 along c). The first transition at that point whose mean Kane energy is 1 eV or more lies 0.55 eV higher.", "Some polarisation reaches 1 per μm at 3.74 eV, and at 3.99 eV all of them do, a spread of 0.25 eV. By axis, it is first reached at 3.74 eV across c and 3.99 eV along c.", "Up to 11 eV, the mean ε₂, smoothed by 0.1 eV, has 5 peaks, of which the lowest in energy and the most prominent are 4.9 at 4.3 eV, 4.9 at 4.8 eV, 4.6 at 8.0 eV and 4.1 at 9.8 eV.", "Spin–orbit coupling, which is left out, narrows the least direct gap by 0.10 eV, and may move the onsets by as much.", "The remaining notes are on the crystal's structure and ground state.", "The crystal's relaxation began in space group R3 with 10 atoms in the primitive cell, and ended within 0.03 Å of the higher symmetry of space group R-3."]}, "run_times": {"this_property": ["HSE06 single point with band energies (10 atoms, 16 k-points, bands at 5 k-points): 32 s on 16 vCPUs (Intel Xeon).", "r²SCAN+rVV10 single point with independent-particle optics (10 atoms, 4×4×4 k-mesh, 112 bands, k·p interpolation between the k-points): 95 s on 4 vCPUs (Intel Xeon).", "r²SCAN+rVV10 single point with independent-particle optics (10 atoms, 4×4×4 k-mesh, 1 k-point for the optics, 28 empty bands): 86 s on 4 vCPUs (Intel Xeon).", "Together these used 21 vCPU-minutes."]}}